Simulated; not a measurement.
{"formula": "La2Ag4Ga3Sn", "space_group": "P-4m2", "property": "orbital make-up of the electronic states", "method": {"name": "r²SCAN, with Löwdin's projections of the states", "program": "our DFT code", "known_error": "In our tests on 61 crystals, our DFT code and VASP agreed within 0.05 eV on a centre and 1 point on a share nine times in ten, but another choice of orbitals often changes a share by 10 to 60% of itself, and typically moves a centre by 0.1 eV, or by 0.3 for an early metal's d and 0.7 for a metal's p."}, "notes": ["Our DFT code projects the states on free atoms' orbitals, made orthogonal by Löwdin's method, and our own script averages over energy, so counts and shares are approximate.", "A shell's centre is the mean energy of the middle 80% of its filled states, over all its element's atoms, and its marks are the means around their 10% and 90% points. Its count includes its share of the bonds, so a formally empty shell has one too.", "Energies are from the Fermi level, and states are counted down to −12 eV, or −17 for La 5d, Ga 4s, Ga 4p, Sn 5s and Sn 5p. A shell may have gaps between its marks, so its centre is a mean and needn't be a level. Weight in a distant band can pull a mark far out, and the centre too.", "Densities of states are of both spins, and are converged to about 5%, except beside narrow peaks and in dips. Those at the Fermi level are averaged over about 0.1 eV, so beside a steep edge they take in its tail.", "The rest of the states lies in shells that aren't named, such as most elements' outer s, or in no orbital, as between the atoms. Most metals' empty p shells aren't projected on, so their neighbours' counts and shares take in part of that weight.", "The d shell of La is wide enough to take in part of the neighbours' states, so its weight in the filled states and at the Fermi level can be too high.", "The f shell of La is empty in the free atom, so its count is mixed in from other states, and its weight in the filled states and at the Fermi level depends much on the projection.", "These states are calculated without spin–orbit coupling, which would split Sn 5p."], "structure": {"cell": {"a": 4.455, "c": 11.072}, "sites": [["La", "2g", 0, 0.5, 0.24], ["Ag", "1a", 0, 0, 0], ["Ag", "1b", 0.5, 0.5, 0], ["Ag", "2g", 0, 0.5, 0.6442], ["Ga", "1c", 0.5, 0.5, 0.5], ["Ga", "2g", 0, 0.5, 0.873], ["Sn", "1d", 0, 0, 0.5]], "relaxed_in": "r²SCAN", "starting_structure": "a calculated one from the Alexandria database"}, "values": {"filled_shells": {"La 5d": {"electrons_per_atom": 2.1, "centre_eV": -2.04, "lower_mark_eV": -6.5, "upper_mark_eV": -0.2}, "La 4f": {"electrons_per_atom": 0.1, "centre_eV": -1.56, "lower_mark_eV": -5.4, "upper_mark_eV": -0.1}, "Ag 4d": {"electrons_per_atom": 9.7, "centre_eV": -5.26, "lower_mark_eV": -6.1, "upper_mark_eV": -4.3}, "Ga 4s": {"electrons_per_atom": 1.3, "centre_eV": -6.28, "lower_mark_eV": -8.2, "upper_mark_eV": -1.9}, "Ga 4p": {"electrons_per_atom": 2.4, "centre_eV": -2.34, "lower_mark_eV": -6.0, "upper_mark_eV": -0.3}, "Sn 5s": {"electrons_per_atom": 1.4, "centre_eV": -7.56, "lower_mark_eV": -9.6, "upper_mark_eV": -2.5}, "Sn 5p": {"electrons_per_atom": 2.8, "centre_eV": -2.99, "lower_mark_eV": -6.7, "upper_mark_eV": -0.7}}, "states_at_the_fermi_level_per_eV_per_atom": 0.51, "mean_states_per_eV_per_atom_in_ranges_from_the_fermi_level": {"−1.5 to 0 eV": 0.53, "−0.3 to 0 eV": 0.57, "0 to 0.3 eV": 0.46, "0 to 1.5 eV": 0.37}, "shares_at_the_fermi_level_percent": {"La 5d": 37, "Ga 4p": 34, "Ag 4d": 7, "Sn 5p": 7, "La 4f": 4, "Ga 4s": 3, "Sn 5s": 1, "the rest": 7}, "states_at_the_fermi_level_per_eV_per_atom_of_its_element": {"La 5d": 0.94, "La 4f": 0.11, "Ag 4d": 0.085, "Ga 4s": 0.054, "Ga 4p": 0.58, "Sn 5s": 0.049, "Sn 5p": 0.33}}, "ground_state": {"method": "r²SCAN", "program": "our DFT code", "energy_above_hull_meV_per_atom": 85, "magnetic_order": "none"}, "notes_on_the_results": {"notes": ["Within 1.5 eV of the Fermi level the density of states, per eV and atom and averaged over about 0.1 eV, is highest (0.63) at −0.60 eV. It stays above half of that from −2.48 to +1.08 eV, which reaches beyond those 1.5 eV. Within 1.5 eV of the Fermi level it is lowest (0.13) at +1.25 eV."]}, "run_times": {"this_property": ["Our DFT code, r²SCAN single point with density of states (10 atoms, 256 k-points, 1,350-point k-mesh for the density of states): 55 s on 16 vCPUs (Intel Xeon)."]}}